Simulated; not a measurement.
{"formula": "Au2InAl3", "space_group": "P-4m2", "property": "plasma frequency and Fermi velocity", "method": {"name": "r²SCAN", "program": "The DFT code and BoltzTraP2 26.3.1", "known_error": "In our tests on 28 metals, its plasma frequencies missed the measured ones by 13% in the median and were mostly too high, most of all in the magnets Fe and FeSn, at 1.7 and 2.6 times the measured."}, "notes": ["BoltzTraP2 interpolated the bands from 1056 irreducible k-points. The sums over the Fermi surface are at 300 K, without spin–orbit coupling. The plasma frequency is Drude's, unscreened. All electrons are taken to have one mean free path λ, which isn't calculated. Correlations that make electrons heavier are left out."], "structure": {"cell": {"a": 4.343, "c": 6.176}, "sites": [["Au", "2g", 0, 0.5, 0.2701], ["In", "1a", 0, 0, 0], ["Al", "1b", 0.5, 0.5, 0], ["Al", "1c", 0.5, 0.5, 0.5], ["Al", "1d", 0, 0, 0.5]], "relaxed_in": "r²SCAN", "starting_structure": "a calculated one from the Open Quantum Materials Database"}, "values": {"plasma_frequency_eV": 7.35, "rms_fermi_velocity_1e5_m_per_s": 11.9, "resistivity_times_mean_free_path_1e-16_ohm_m2": 11.4, "lowest_plasma_frequency_eV": 7.0, "highest_plasma_frequency_eV": 7.52, "resistivity_times_mean_free_path_along_best_axis_1e-16_ohm_m2": 10.9, "resistivity_times_mean_free_path_along_worst_axis_1e-16_ohm_m2": 12.5}, "ground_state": {"method": "r²SCAN", "program": "dft", "energy_above_hull_meV_per_atom": 49, "magnetic_order": "none"}, "notes_on_the_results": {"notes": ["The plasma frequency is 7.52 eV in the ab plane and 7.00 along c, with a root mean square of 7.35. On their own k-mesh, these sums have 0.28 states per eV and atom at the Fermi level.", "The resistivity times λ is 10.9 × 10⁻¹⁶ Ω m² in the ab plane and 12.5 along c, with a harmonic mean of 11.4."]}, "run_times": {"this_property": ["r²SCAN single point with band energies, 2 runs (6 atoms, 392 k-points): 12 s (bands at 168 k-points) and 13 s (bands at 75 k-points) on 4 vCPUs (AMD EPYC).", "r²SCAN single point with band energies, 5 runs (6 atoms, 392 k-points): from 8 s (bands at 320 k-points) to 18 s (bands at 1,056 k-points) on 16 vCPUs (AMD EPYC), summing to 56 s.", "BoltzTraP2, band interpolation and Boltzmann transport, 4 runs (6 atoms, 4 bands): from 9 s (75 irreducible k-points) to 14 s (1,056 irreducible k-points) on 4 vCPUs (AMD EPYC), summing to 41 s.", "Together these used 19 vCPU-minutes."]}}